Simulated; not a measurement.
{"formula": "CsZnAcF6", "space_group": "Imma", "property": "band gap", "method": {"name": "HSE06, without phonons or spin–orbit coupling, but for the values that name the coupling", "program": "dft"}, "notes": ["The change that spin–orbit coupling makes to the gap is from HSE06 made self-consistent with it.", "Coordinates of k are in the reciprocal axes of the conventional cell."], "structure": {"cell": {"a": 7.666, "b": 8.315, "c": 10.353}, "sites": [["Cs", "4e", 0, 0.25, 0.5818], ["Zn", "4c", 0.25, 0.25, 0.25], ["Ac", "4a", 0, 0, 0], ["F", "4e", 0, 0.25, 0.1681], ["F", "4e", 0, 0.25, 0.8762], ["F", "16j", 0.2263, 0.0749, 0.3828]], "relaxed_in": "r²SCAN", "starting_structure": "a calculated one from the Alexandria database"}, "values": {"band_gap_eV": 6.99, "gap_type": "indirect, but nearly direct", "valence_top_at": "zone-boundary point k = (0, 0, 1)", "conduction_bottom_at": "Γ", "least_direct_gap_eV": 7.01, "least_direct_gap_at": "Γ", "band_gap_with_spin_orbit_eV": 6.99, "least_direct_gap_with_spin_orbit_eV": 7.01}, "ground_state": {"method": "r²SCAN", "program": "dft", "energy_above_hull_meV_per_atom": 87, "band_gap_eV": 5.44, "band_gap_with_spin_orbit_eV": 5.44, "magnetic_order": "none"}, "notes_on_the_results": {"on_the_method": {"known_error": "In our tests on 19 halides to which it gave over 6 eV, HSE06 was 2 eV narrower than the measured gap on average."}}, "run_times": {"this_property": ["HSE06 single point with band energies (18 atoms, 16 k-points, bands at 5 k-points): 29 s on 16 vCPUs (Intel Xeon).", "HSE06 single point (18 atoms, 16 k-points): 15 s on 16 vCPUs (Intel Xeon).", "HSE06+SOC single point (18 atoms, 16 k-points): 5.9 min on 32 vCPUs (Intel Xeon).", "Together these used 3.3 vCPU-hours."]}}